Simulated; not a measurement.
{"formula": "BaEuSiS4", "space_group": "P2_1/m", "property": "refractive index and optical absorption", "method": {"name": "r²SCAN+rVV10 by independent particles, moved to HSE06's gap, without excitons, local fields, phonons or spin–orbit coupling", "program": "dft", "known_error": "We have no test on magnets, and in our tests on 54 other crystals with direct gaps over 1.2 eV, it missed the refractive index measured below the gap by 3% on average."}, "notes": ["The onsets share the error of HSE06's gap. In our tests on three rock-salt chalcogenides of divalent europium, HSE06's gap was 1 to 1.5 eV narrower than the measured one, and we have no test on its other compounds.", "Coordinates of k are in the reciprocal axes of the conventional cell.", "The remaining notes are on the crystal's structure and ground state.", "r²SCAN can make the volume of a compound of divalent Eu 5% too small.", "r²SCAN puts europium's filled 4f states too high, so the real gap may be much wider than r²SCAN's.", "r²SCAN+rVV10 can choose the wrong magnetic order, or give one to a crystal that really has none."], "caution": "Some of these results are doubtful; see the notes after them.", "values": {"refractive_index_at_long_wavelengths": 2.16, "electronic_permittivity": 4.66, "refractive_index_at_589_nm": 2.27, "refractive_index_at_589_nm_by_polarisation": {"at 38° from a": 2.24, "along b": 2.25, "at 20° from c": 2.33}, "birefringence_at_long_wavelengths": 0.066, "birefringence_at_589_nm": 0.094, "abbe_number": null, "onset_of_direct_absorption_at_1_per_μm_eV": 2.33, "onset_above_band_gap_eV": 0.06, "onset_of_direct_absorption_at_10_per_μm_eV": 5.85, "direct_absorption_at_589_nm_per_μm": 0, "efficiency_of_an_ideal_solar_cell_0.5_μm_thick_by_direct_absorption_percent": 15.2}, "structure": {"cell": {"a": 6.496, "b": 6.644, "c": 8.543, "beta": 108.7}, "sites": [["Ba", "2e", 0.2152, 0.25, 0.424], ["Eu", "2e", 0.2819, 0.25, 0.9534], ["Si", "2e", 0.7097, 0.25, 0.8034], ["S", "2e", 0.8861, 0.25, 0.0584], ["S", "2e", 0.9075, 0.25, 0.6472], ["S", "4f", 0.502, 0.4988, 0.2503]], "relaxed_in": "r²SCAN+rVV10", "starting_structure": "a guess, made by putting other elements into another crystal's structure, and relaxing or resizing it with learned potentials"}, "ground_state": {"method": "r²SCAN+rVV10", "program": "dft", "energy_above_hull_meV_per_atom": 0, "magnetic_order": "ferromagnetic", "kind_of_order_is_decided_in_this_method": false}, "notes_on_the_results": {"notes": ["Every transition is moved up by 1.79 eV, which makes the least direct gap 2.28 eV, as in HSE06. That is also its band gap, to within 0.02 eV.", "The transition across r²SCAN+rVV10's least direct gap, at the zone-boundary point k = (0.5, 0, 0), is weak: its Kane energy 2|p|²/m is 0.04 eV, as a mean over polarisations. No transition at that point up to 3.0 eV higher has a mean Kane energy of 1 eV.", "Some polarisation reaches 1 per μm at 2.28 eV, and at 2.41 eV all of them do, a spread of 0.13 eV. The first polarisation lies along b and the last at 44° from a, 90° apart.", "Up to 9 eV, the mean ε₂, smoothed by 0.1 eV, has a peak of 1.2 at 3.5 eV.", "The mean index rises by 0.0732 from 656 to 486 nm, for an Abbe number of 17.4, which doesn't count, since the crystal absorbs at or near those wavelengths.", "Sunlight (AM1.5G) offers 9.5 mA/cm² above the band gap of 2.27 eV, of which a film 500 nm thick on a mirror, with no reflection at its front, absorbs 8.4. With only the radiative loss of a perfect absorber with that gap, a film's efficiency would be 15.2%. That is as uncertain as the absorption near the edge.", "The shift exceeds the gap that it corrects, so the strength of the absorption near the edge is uncertain. Where that absorption is strong, the index is uncertain too, even at long wavelengths. In a magnet one shift for all transitions is crude, and those within an ion's own shell, which colour many such crystals, are missing. r²SCAN+rVV10 misplaces the f levels of Eu, so the transitions from or to them are unreliable.", "The remaining notes are on the crystal's structure and ground state.", "The magnetic order is undecided, since the lowest states are too close to rank with confidence.", "The gap depends on the order: in r²SCAN+rVV10 and on the same k-points, another state, with opposed spins and no net moment, has a gap that is 0.08 eV wider."]}, "run_times": {"this_property": ["HSE06 single point with band energies (14 atoms, 24 k-points, bands at 4 k-points, spin-polarised): 43 s on 16 vCPUs (Intel Xeon).", "r²SCAN+rVV10 single point with independent-particle optics (14 atoms, 120 k-points, 60-point k-mesh for the optics, 160 bands, k·p interpolation between the k-points, spin-polarised): 1.7 min on 16 vCPUs (Intel Xeon).", "r²SCAN+rVV10 single point with independent-particle optics (14 atoms, 120 k-points, 1 k-point for the optics, 52 empty bands, spin-polarised): 82 s on 16 vCPUs (Intel Xeon).", "Together these used 61 vCPU-minutes."]}}